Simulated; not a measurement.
{"formula": "Zr3Au2Zn4", "space_group": "C2/m", "property": "orbital make-up of the electronic states", "method": {"name": "r²SCAN, with Löwdin's projections of the states", "program": "our DFT code", "known_error": "In our tests on 61 crystals, our DFT code and VASP agreed within 0.05 eV on a centre and 1 point on a share nine times in ten, but another choice of orbitals often changes a share by 10 to 60% of itself, and typically moves a centre by 0.1 eV, or by 0.3 for an early metal's d and 0.7 for a metal's p."}, "notes": ["Our DFT code projects the states on free atoms' orbitals, made orthogonal by Löwdin's method, and our own script averages over energy, so counts and shares are approximate.", "A shell's centre is the mean energy of the middle 80% of its filled states, over all its element's atoms, and its marks are the means around their 10% and 90% points. Its count includes its share of the bonds, so a formally empty shell has one too.", "In our tests against measurement (in arXiv:1505.05245 and arXiv:2007.11150), r²SCAN put the d states of Zn and Cd 1.6 to 3.2 eV too high.", "Energies are from the Fermi level, and states are counted down to −12 eV, or −17 for Zr 4d and Zn 3d. A shell may have gaps between its marks, so its centre is a mean and needn't be a level. Weight in a distant band can pull a mark far out, and the centre too.", "Densities of states are of both spins, and are converged to about 5%, except beside narrow peaks and in dips. Those at the Fermi level are averaged over about 0.1 eV, so beside a steep edge they take in its tail.", "The rest of the states lies in shells that aren't named, such as most elements' outer s, or in no orbital, as between the atoms. Most metals' empty p shells aren't projected on, so their neighbours' counts and shares take in part of that weight.", "These states are calculated without spin–orbit coupling, which would split Au 5d."], "caution": "The crystal's structure or ground state is in some doubt; see the notes after the results.", "values": {"filled_shells": {"Zr 4d": {"electrons_per_atom": 3.5, "centre_eV": -2.11, "lower_mark_eV": -6.1, "upper_mark_eV": -0.3}, "Au 5d": {"electrons_per_atom": 9.6, "centre_eV": -5.3, "lower_mark_eV": -6.7, "upper_mark_eV": -4.2}, "Zn 3d": {"electrons_per_atom": 9.9, "centre_eV": -7.49, "lower_mark_eV": -7.8, "upper_mark_eV": -6.8}}, "states_at_the_fermi_level_per_eV_per_atom": 0.57, "mean_states_per_eV_per_atom_in_ranges_from_the_fermi_level": {"−1.5 to 0 eV": 0.62, "−0.3 to 0 eV": 0.56, "0 to 0.3 eV": 0.52, "0 to 1.5 eV": 0.52}, "shares_at_the_fermi_level_percent": {"Zr 4d": 59, "Au 5d": 3, "Zn 3d": 1, "the rest": 37}, "states_at_the_fermi_level_per_eV_per_atom_of_its_element": {"Zr 4d": 1.01, "Au 5d": 0.089, "Zn 3d": 0.014}}, "structure": {"cell": {"a": 9.799, "b": 4.491, "c": 8.349, "beta": 121.63}, "sites": [["Zr", "2a", 0, 0, 0], ["Zr", "4i", 0.335, 0, 0.3321], ["Au", "4i", 0.3878, 0, 0.7235], ["Zn", "4i", 0.0619, 0, 0.399], ["Zn", "4i", 0.2823, 0, 0.9545]], "relaxed_in": "r²SCAN", "starting_structure": "a calculated one from the Alexandria database"}, "ground_state": {"method": "r²SCAN", "program": "our DFT code", "energy_above_hull_meV_per_atom": 29, "magnetic_order": "ferrimagnetic", "kind_of_order_is_decided_in_this_method": false}, "notes_on_the_results": {"notes": ["Within 1.5 eV of the Fermi level the density of states, per eV and atom and averaged over about 0.1 eV, is highest (0.72) at −1.25 eV. Within 1.5 eV of the Fermi level it is lowest (0.38) at +1.05 eV.", "The remaining notes are on the crystal's structure and ground state.", "The magnetic order is undecided, since the lowest states are too close to rank with confidence. DFT often gives a metal weak moments that the real one lacks, so this one's may not be real."]}, "run_times": {"this_property": ["Our DFT code, r²SCAN single point with density of states (9 atoms, 9×9×9 k-mesh, 17×17×17 k-mesh for the density of states, spin-polarised): 3.2 min on 16 vCPUs (AMD EPYC)."]}}